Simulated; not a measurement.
{"formula": "GdNb2N4", "space_group": "Cmcm", "property": "relaxed structure and formation energy", "method": {"name": "r²SCAN", "program": "dft", "known_error": "On compounds other than oxides and halides in our tests, it missed measured formation enthalpies by 0.06 eV per atom and volumes by 1.6% on average. Its competing phases and elements may have used any of our builds. Put on one zero, their energies agreed within 0.13 meV per atom in nine of ten, but about one magnetic run in fifty ended in another state."}, "notes": ["A learned potential took the relaxation's first steps, and DFT finished it. No distortion of lower symmetry was looked for, except any that an order of spins or orbitals brings, so the crystal may be unstable against one.", "The hull is built from a list of measured and predicted phases of these elements, in the same method. Most of those were relaxed by a learned potential and then loosely by DFT, which in a few left the potential's cell as it was.", "In our tests the cohesive energies of 22 transition metals missed by 0.4 eV per atom on average, and a compound carries its elements' errors in proportion.", "The states at the Fermi level are averaged over about 0.1 eV.", "A label such as N1 counts that element's sites, in the structure's order.", "The formation energy is relative to ferromagnetic hcp Gd, bcc Nb and N₂ molecules.", "Our list of phases has no other structure of this formula, so none was compared.", "r²SCAN can choose the wrong magnetic order in a metal."], "caution": "Some of these results are doubtful; see the notes after them.", "values": {"formation_energy_eV_per_atom": -1.424, "energy_above_hull_meV_per_atom": 0, "cohesive_energy_eV_per_atom": 6.57, "band_gap_eV": 0.0, "states_at_fermi_level_per_eV_per_atom": 0.15, "unenhanced_sommerfeld_coefficient_mJ_per_K2_per_mol_of_atoms": 0.36, "density_g_per_cm3": 7.98, "volume_Å3_per_atom": 11.87, "magnetic_order": "ferromagnetic", "kind_of_order_is_decided_in_this_method": false, "net_moment_μB_per_formula_unit": 6.9, "dimensions_of_bonding": 3, "is_polar": false, "nearest_neighbours_Å": {"Nb–N": 2.02, "Gd–N": 2.38}, "neighbours": {"Gd": "8 N (2 at 2.38, 4 at 2.44 and 2 at 2.84 Å), 2 Gd at 3.14 Å and 10 Nb (2 at 3.23, 4 at 3.51 and 4 at 3.64 Å) [1 more N at 3.32 Å]", "Nb": "6 N at 2.02 to 2.17 Å, 5 Nb (1 at 2.99, 2 at 3.14 and 2 at 3.23 Å) and 5 Gd (1 at 3.23, 2 at 3.51 and 2 at 3.64 Å) [NbN₆ octahedron, angles 82 to 95°]", "N1": "4 Nb at 2.17 Å and 2 Gd at 2.84 Å", "N2": "2 Nb at 2.02 Å (139° apart) and 2 Gd at 2.38 Å", "N3": "3 Nb (1 at 2.12 and 2 at 2.16 Å) and 2 Gd at 2.44 Å"}, "lowest_mixture_of_other_formulas": [{"formula": "Nb3N5", "space_group": "Cmcm", "share_of_atoms": 0.49, "formation_energy_eV_per_atom": -1.075, "structure_is_from": "the Materials Project"}, {"formula": "GdN", "space_group": "Fm-3m", "share_of_atoms": 0.286, "formation_energy_eV_per_atom": -1.779, "structure_is_from": "the Materials Project"}, {"formula": "Nb5N6", "space_group": "P6_3/mcm", "share_of_atoms": 0.225, "formation_energy_eV_per_atom": -1.285, "structure_is_from": "the Materials Project"}], "energy_above_that_mixture_meV_per_atom": -101}, "structure": {"cell": {"a": 3.14, "b": 10.227, "c": 10.352}, "sites": [["Gd", "4c", 0, 0.1151, 0.25], ["Nb", "8f", 0, 0.3706, 0.0668], ["N", "4a", 0, 0, 0], ["N", "4c", 0, 0.4396, 0.25], ["N", "8f", 0, 0.2678, 0.6115]], "relaxed_in": "r²SCAN", "before_relaxation": {"source": "a guess, made by putting other elements into another crystal's structure, and relaxing or resizing it with learned potentials", "space_group": "Cmcm", "cell": {"a": 3.158, "b": 10.3, "c": 10.425}, "sites": [["Gd", "4c", 0, 0.1151, 0.25], ["Nb", "8f", 0, 0.3713, 0.0667], ["N", "4a", 0, 0, 0], ["N", "4c", 0, 0.4398, 0.25], ["N", "8f", 0, 0.2685, 0.612]]}}, "notes_on_the_results": {"notes": ["Through its 8 N, Gd shares faces with 2 Gd, edges with 10 Nb, and corners with 2 Gd and 4 Nb. Through its 6 N, Nb shares edges with 5 Gd and 5 Nb, and corners with 2 Gd and 3 Nb (Nb–N–Nb 139 to 180°).", "The relaxed crystal is itself among the listed phases, one built by analogy with a form of TbNb₂N₄.", "The magnetic order is undecided, since the lowest states are too close to rank with confidence."]}, "run_times": {"relaxation_and_ground_state": ["The learned potential PET-OMat, first guess at the structure, which DFT may not use (14 atoms): 10 s on 4 vCPUs (AMD EPYC).", "r²SCAN single point (14 atoms, 80 k-points, spin-polarised): 14 s on 4 vCPUs (Intel Xeon).", "r²SCAN single point, 14 runs (spin-polarised): from 11 s (14 atoms, 324 k-points, light settings) to 85 s (28 atoms, 162 k-points, light settings) on 16 vCPUs (Intel Xeon), summing to 8.4 min.", "r²SCAN relaxation (14 atoms, 240 k-points, spin-polarised, 7 steps): 20 s on 16 vCPUs (Intel Xeon).", "r²SCAN single point with band energies (14 atoms, 576 k-points, bands at 274 k-points, spin-polarised): 32 s on 16 vCPUs (Intel Xeon).", "Together these used 2.5 vCPU-hours."]}}